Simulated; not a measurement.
{"material": "amorphous SiO₂/largely crystalline HfO₂ with an oxide layer of 50% V and 50% Y", "family": "dipole layers between amorphous silica and largely crystalline hafnia", "design": {"dopant": "V", "codopant": "Y", "share": 50}, "added_cations_1e14_per_cm2": {"V": 3.63, "Y": 3.63}, "method": "Learned potentials made this structure. NEP89 quenched the two films, and PET-MAD relaxed them, and then, with every mass set to 25 u, melted the middle of the stack at 5000 K, held it at 3200 K for 4.5 ps, cooled it to 1400 K in 9 ps and then to 100 K, and relaxed it. r²SCAN at 500 eV (PAW, Γ point, dipole correction) then relaxed it for up to 12 steps, towards 0.12 eV/Å. Atoms tagged 0 stayed where the potentials put them, and those tagged 2 moved as one body. The undoped stacks' and crystalline oxides' values were calculated beforehand in the DFT code, with the same PAW files. A threshold shift is the vacuum step of a blank, which is the same stack with a layer of HfO₂, less this stack's.", "check_against_measurements": "This method missed its check: for six elements, differences between mean shifts were 0.32 V off, where 0.25 was allowed and predicting no change gives 0.44. That supports a large change's direction, and not its size. The other quantities are unchecked. No measured shift was compared for V. Measured with Y alone, in other stacks: −0.14 V for 0.1 nm of its oxide, and −0.22 V for 0.7 nm (Zheng et al., IEEE Transactions on Electron Devices, 2022).", "limits": "There is no silicon channel, gate metal or fixed charge, and the layer was put at the interface by hand. The potentials have no explicit long-range electrostatics. PET-MAD's energies favour large dipoles more than r²SCAN's do, so it probably exaggerates differences between layers. The slab's free faces can set its gap. The melt's height is fixed by an assumed volume for each oxide, which the added thickness mostly repeats.", "note": "This is one small glass. Its step scatters from glass to glass by 0.6 to 1.2 V, depending on the layer, so only the mean of many is a prediction. A state's shares are as the DFT code divides it among the atoms, and another division would give other shares.", "zero_of_the_shifts": "The blank only adds HfO₂ to HfO₂, which should shift nothing, yet its vacuum step lies 0.26 ± 0.05 V from that of the stack with no layer, for an unknown cause. So the zero of these shifts is unsure by about that much, and those from the blank were mostly more negative than the measured ones. This layer's mean shift is negative from the blank and positive from the stack with no layer, so the calculation doesn't show which way it moves a threshold.", "threshold_shift_of_all_cells_V": {"mean": -0.261, "standard_error": 0.068, "cells": 127, "mean_from_the_stack_with_no_layer": 0.007}, "r2SCAN": {"vacuum_step_hafnia_less_silica_eV": -1.308, "slab_gap_eV": 2.228, "highest_filled_state_shares": {"O": 0.95, "Si": 0.0, "Hf": 0.04, "Y": 0.0, "V": 0.0}, "lowest_empty_state_shares": {"O": 0.3, "Si": 0.01, "Hf": 0.01, "Y": 0.01, "V": 0.68}, "threshold_shift_V": -0.381, "largest_force_left_eV_per_angstrom": 0.039, "dopants": {"V": {"effective_coordination_number": 3.68, "oxygen_bond_angstrom": 1.716, "share_of_its_oxygens_on_Si": 0.41, "share_of_its_oxygens_on_Hf": 0.29}, "Y": {"effective_coordination_number": 5.21, "oxygen_bond_angstrom": 2.266, "share_of_its_oxygens_on_Si": 0.19, "share_of_its_oxygens_on_Hf": 0.52}}, "Si_O_Si_bridges": 41, "oxygens_on_one_Si": 14, "O_O_bonds": 0}, "structure_from_the_learned_potentials": {"cell_angstrom": [10.5, 10.5, 29.0], "elements": "O O O O O O O O O Si O O Si Si O Si Si Si O O O O O O O Si O O O O O Si O O O O O O O O O O Si Si Si O Si O O O Si O O O Si Si O O Si Si Si O Si O Si Si O O Si O Si Si O Hf O O O O O O O Hf Hf O O O Hf Hf O Hf O O O Hf Hf O Hf O O O Hf O O O O O O Hf O O O O Hf O O Hf O Hf Hf O O O O Hf O Hf O O O O O Hf O Hf Hf O Hf Hf O Hf O Hf O O O O Y O O O O Y O O O V O O O Y O O V O V V O Y", "tags": "100100010010101110101101110110001101111000110010000000101110111110110000222121121221112121122211111112121211212221111122122112111222221221222122111111111111111111111111", "positions_angstrom": [[2.904, 2.08, 10.233], [7.977, 2.748, 6.693], [0.426, 9.484, 7.275], [2.294, 9.534, 12.149], [2.584, 2.646, 5.566], [4.185, 0.449, 6.027], [9.515, 9.741, 5.089], [1.449, 5.472, 9.606], [2.039, 4.202, 7.592], [7.746, 1.691, 7.889], [10.239, 10.065, 12.279], [6.371, 1.012, 7.432], [2.343, 0.872, 9.309], [0.568, 9.525, 5.649], [6.562, 4.089, 13.899], [5.242, 4.853, 9.522], [1.255, 6.216, 11.022], [9.56, 9.828, 8.063], [6.671, 2.218, 11.822], [1.297, 8.131, 5.152], [8.518, 6.408, 9.845], [3.247, 10.046, 9.421], [8.597, 4.931, 5.452], [8.376, 8.311, 11.69], [7.479, 2.205, 9.384], [10.227, 4.572, 13.338], [0.085, 3.268, 6.064], [2.741, 6.847, 11.169], [5.209, 5.856, 10.849], [8.351, 9.051, 7.308], [9.152, 0.88, 7.893], [5.559, 10.349, 6.685], [0.708, 4.012, 14.469], [0.225, 7.44, 10.866], [2.138, 6.81, 7.327], [0.995, 0.373, 10.115], [9.418, 9.105, 9.495], [4.189, 1.413, 12.85], [0.617, 5.253, 12.154], [9.245, 4.48, 8.036], [2.243, 1.184, 7.718], [7.773, 6.522, 7.403], [9.223, 7.779, 10.398], [2.713, 8.528, 13.346], [9.147, 3.828, 6.527], [1.614, 5.299, 5.269], [9.371, 1.979, 16.337], [8.038, 7.598, 5.066], [1.598, 0.23, 5.316], [6.657, 4.666, 8.662], [1.607, 3.85, 6.074], [4.051, 5.562, 8.585], [10.165, 6.702, 6.432], [6.602, 9.758, 5.545], [6.155, 2.041, 10.32], [1.216, 6.734, 5.992], [1.48, 1.513, 12.459], [5.568, 0.529, 10.054], [4.803, 9.705, 9.464], [2.69, 1.112, 6.149], [4.322, 7.17, 11.283], [6.659, 6.765, 13.428], [8.915, 9.355, 12.795], [4.944, 8.395, 10.422], [1.133, 0.105, 11.73], [8.066, 5.465, 8.583], [5.12, 3.301, 10.022], [2.998, 4.498, 15.628], [8.619, 6.443, 6.03], [5.19, 9.317, 7.917], [2.451, 5.576, 8.34], [8.099, 9.102, 5.696], [5.638, 3.985, 22.117], [4.169, 7.486, 23.504], [2.873, 2.239, 23.879], [7.489, 5.763, 20.081], [5.315, 9.235, 23.93], [0.39, 2.548, 16.553], [0.756, 5.697, 16.429], [8.168, 3.987, 21.927], [9.568, 2.1, 20.27], [6.755, 5.735, 22.407], [1.504, 2.238, 22.404], [2.012, 3.747, 18.044], [4.181, 7.712, 12.876], [3.096, 1.314, 15.615], [1.506, 9.237, 22.402], [0.413, 2.512, 18.701], [0.067, 2.235, 23.931], [3.064, 7.353, 19.827], [6.999, 9.279, 20.222], [2.874, 9.24, 23.876], [2.872, 5.741, 23.878], [4.169, 0.485, 23.507], [8.372, 3.842, 19.865], [1.786, 2.247, 20.262], [2.986, 4.088, 19.738], [1.867, 5.718, 20.35], [2.003, 7.627, 18.272], [6.83, 0.449, 18.223], [2.89, 10.153, 16.494], [2.919, 7.487, 21.919], [9.579, 7.615, 18.083], [5.314, 5.735, 23.929], [6.743, 9.176, 15.725], [8.123, 5.738, 23.883], [7.119, 3.714, 18.324], [5.632, 9.311, 18.407], [0.388, 3.988, 22.117], [9.51, 9.499, 19.732], [0.39, 7.488, 22.116], [0.067, 9.237, 23.93], [9.42, 7.487, 23.509], [6.941, 2.175, 20.276], [1.621, 0.408, 18.298], [7.726, 2.447, 13.439], [4.251, 5.684, 19.267], [0.576, 8.968, 18.472], [4.168, 3.985, 23.507], [8.169, 0.487, 21.925], [9.986, 4.237, 18.887], [8.125, 2.239, 23.884], [8.17, 7.486, 21.925], [3.023, 0.484, 19.774], [6.541, 6.058, 15.824], [6.756, 2.237, 22.409], [4.248, 9.111, 19.832], [9.136, 1.596, 17.922], [8.956, 8.727, 14.278], [2.918, 0.487, 21.921], [5.641, 0.487, 22.117], [9.421, 0.486, 23.508], [0.39, 0.487, 22.113], [1.504, 5.739, 22.403], [5.693, 2.17, 18.388], [5.315, 2.236, 23.934], [6.757, 9.237, 22.407], [8.292, 0.594, 19.772], [5.643, 7.486, 22.116], [9.419, 3.986, 23.511], [8.124, 9.239, 23.882], [8.233, 7.682, 19.605], [2.916, 3.987, 21.923], [0.066, 5.737, 23.932], [7.907, 0.138, 13.14], [3.192, 3.725, 12.852], [6.016, 5.458, 17.942], [4.247, 2.417, 19.746], [5.064, 3.345, 16.943], [6.595, 1.219, 14.914], [1.507, 7.609, 13.848], [0.039, 7.567, 15.412], [6.699, 7.582, 18.28], [1.743, 9.235, 20.285], [4.249, 0.474, 18.049], [7.317, 5.597, 14.339], [3.406, 9.211, 14.654], [9.16, 5.678, 14.107], [9.255, 3.442, 12.717], [4.334, 2.829, 14.872], [4.404, 8.607, 16.933], [8.526, 2.92, 15.378], [7.641, 10.369, 14.97], [9.092, 0.453, 15.71], [1.434, 4.237, 16.12], [3.047, 2.286, 12.059], [1.001, 9.25, 16.431], [5.196, 7.848, 15.012]]}, "structure_after_r2SCAN": {"cell_angstrom": [10.5, 10.5, 29.0], "elements": "O O O O O O O O O Si O O Si Si O Si Si Si O O O O O O O Si O O O O O Si O O O O O O O O O O Si Si Si O Si O O O Si O O O Si Si O O Si Si Si O Si O Si Si O O Si O Si Si O Hf O O O O O O O Hf Hf O O O Hf Hf O Hf O O O Hf Hf O Hf O O O Hf O O O O O O Hf O O O O Hf O O Hf O Hf Hf O O O O Hf O Hf O O O O O Hf O Hf Hf O Hf Hf O Hf O Hf O O O O Y O O O O Y O O O V O O O Y O O V O V V O Y", "tags": "100100010010101110101101110110001101111000110010000000101110111110110000222121121221112121122211111112121211212221111122122112111222221221222122111111111111111111111111", "positions_angstrom": [[2.903, 2.115, 10.179], [7.977, 2.748, 6.693], [0.426, 9.484, 7.275], [2.43, 9.547, 12.106], [2.584, 2.646, 5.566], [4.185, 0.449, 6.027], [9.515, 9.741, 5.089], [1.452, 5.473, 9.594], [2.039, 4.202, 7.592], [7.746, 1.691, 7.889], [10.381, 9.998, 12.328], [6.371, 1.012, 7.432], [2.358, 0.872, 9.3], [0.568, 9.525, 5.649], [6.762, 4.049, 13.868], [5.247, 4.84, 9.512], [1.321, 6.268, 10.983], [9.56, 9.828, 8.063], [6.764, 2.214, 11.819], [1.297, 8.131, 5.152], [8.538, 6.408, 9.839], [3.289, 10.069, 9.429], [8.597, 4.931, 5.452], [8.43, 8.317, 11.683], [7.5, 2.222, 9.377], [10.385, 4.579, 13.276], [0.085, 3.268, 6.064], [2.799, 6.92, 11.055], [5.247, 5.846, 10.825], [8.351, 9.051, 7.308], [9.152, 0.88, 7.893], [5.559, 10.349, 6.685], [0.898, 3.988, 14.357], [0.26, 7.461, 10.838], [2.138, 6.81, 7.327], [1.032, 0.354, 10.124], [9.419, 9.114, 9.492], [4.303, 1.427, 12.702], [0.772, 5.301, 12.133], [9.245, 4.48, 8.036], [2.243, 1.184, 7.718], [7.773, 6.522, 7.403], [9.252, 7.778, 10.382], [2.843, 8.534, 13.299], [9.147, 3.828, 6.527], [1.614, 5.299, 5.269], [9.717, 1.934, 16.185], [8.038, 7.598, 5.066], [1.598, 0.23, 5.316], [6.657, 4.666, 8.662], [1.607, 3.85, 6.074], [4.051, 5.562, 8.585], [10.165, 6.702, 6.432], [6.602, 9.758, 5.545], [6.197, 2.044, 10.335], [1.216, 6.734, 5.992], [1.574, 1.508, 12.454], [5.621, 0.531, 10.061], [4.842, 9.724, 9.464], [2.69, 1.112, 6.149], [4.383, 7.172, 11.227], [6.785, 6.708, 13.249], [9.021, 9.326, 12.788], [5.019, 8.408, 10.402], [1.234, 0.092, 11.733], [8.066, 5.465, 8.583], [5.145, 3.294, 10.048], [3.253, 4.57, 15.412], [8.619, 6.443, 6.03], [5.19, 9.317, 7.917], [2.451, 5.576, 8.34], [8.099, 9.102, 5.696], [6.064, 4.019, 21.895], [4.594, 7.52, 23.282], [3.298, 2.272, 23.658], [7.887, 5.791, 19.852], [5.74, 9.269, 23.708], [0.743, 2.495, 16.374], [1.014, 5.697, 16.284], [8.593, 4.021, 21.705], [9.97, 2.128, 20.082], [7.18, 5.769, 22.186], [1.929, 2.272, 22.183], [2.375, 3.765, 17.831], [4.263, 7.652, 12.823], [3.405, 1.388, 15.459], [1.931, 9.271, 22.18], [0.803, 2.518, 18.517], [0.492, 2.269, 23.709], [3.439, 7.402, 19.593], [7.381, 9.309, 19.983], [3.299, 9.274, 23.655], [3.297, 5.775, 23.656], [4.594, 0.519, 23.285], [8.765, 3.858, 19.641], [2.198, 2.287, 20.05], [3.373, 4.132, 19.517], [2.267, 5.75, 20.13], [2.279, 7.623, 18.094], [7.22, 0.48, 17.994], [3.201, 10.23, 16.331], [3.344, 7.521, 21.698], [9.911, 7.73, 17.779], [5.738, 5.768, 23.708], [6.89, 9.226, 15.742], [8.548, 5.772, 23.662], [7.514, 3.729, 18.093], [6.018, 9.335, 18.136], [0.814, 4.022, 21.896], [9.887, 9.498, 19.57], [0.815, 7.522, 21.895], [0.492, 9.271, 23.708], [9.844, 7.521, 23.288], [7.34, 2.196, 20.046], [2.024, 0.457, 18.124], [7.945, 2.423, 13.358], [4.62, 5.728, 19.05], [0.953, 9.048, 18.312], [4.592, 4.018, 23.286], [8.594, 0.521, 21.703], [10.369, 4.25, 18.654], [8.55, 2.273, 23.663], [8.595, 7.52, 21.704], [3.458, 0.534, 19.571], [6.776, 6.117, 15.669], [7.181, 2.271, 22.188], [4.647, 9.148, 19.586], [9.512, 1.589, 17.78], [9.015, 8.688, 14.267], [3.343, 0.521, 21.699], [6.066, 0.521, 21.896], [9.846, 0.519, 23.286], [0.815, 0.521, 21.892], [1.929, 5.772, 22.182], [6.079, 2.206, 18.15], [5.74, 2.27, 23.712], [7.182, 9.27, 22.185], [8.672, 0.616, 19.566], [6.068, 7.52, 21.895], [9.844, 4.02, 23.289], [8.549, 9.273, 23.661], [8.603, 7.723, 19.375], [3.341, 4.021, 21.701], [0.491, 5.771, 23.71], [8.057, 0.144, 13.122], [3.334, 3.755, 12.753], [6.388, 5.482, 17.78], [4.652, 2.46, 19.526], [5.392, 3.425, 16.764], [6.829, 1.251, 14.9], [1.635, 7.658, 13.839], [0.189, 7.624, 15.464], [7.076, 7.599, 18.068], [2.158, 9.282, 20.074], [4.646, 0.518, 17.82], [7.5, 5.596, 14.19], [3.636, 9.251, 14.529], [9.328, 5.685, 14.034], [9.407, 3.478, 12.599], [4.603, 2.921, 14.692], [4.638, 8.579, 16.796], [8.859, 2.862, 15.229], [7.84, 10.379, 14.971], [9.36, 0.392, 15.634], [1.714, 4.258, 15.959], [3.121, 2.309, 11.992], [1.301, 9.344, 16.29], [5.382, 7.854, 14.88]]}, "run_times": ["melt and quench of 2 cells with the learned potential PET-MAD, 64 runs (168 atoms): 2,280 to 5,525 s each on 4 vCPUs (AMD EPYC, Intel Xeon).", "r²SCAN relaxation, 128 runs (168 atoms): 89 to 735 s each on 16 vCPUs (AMD EPYC, Intel Xeon).", "HSE06 single point, 4 runs (168 atoms): 454 to 712 s each on 16 vCPUs (AMD EPYC)."]}